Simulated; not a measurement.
{"formula": "Cs3NdTm2Se6", "space_group": "C2/m", "property": "band gap", "method": {"name": "HSE06, without phonons or spin–orbit coupling", "program": "our DFT code", "known_error": "In our tests on six semiconductors with 4f electrons in the core, HSE06's gap was narrower than the measured one, mostly an edge of absorption, by 0.35 eV on average and by up to 0.6."}, "notes": ["HSE06's band edges were sought on its k-mesh, at points where the ground state's bands lie at or near their edges, and where its own levels pointed to a narrower gap. So a place that symmetry doesn't fix is usually taken from those bands, and is only rough.", "Real 4f levels can lie within the gap, and absorb light below it.", "Coordinates of k are in the reciprocal axes of the conventional cell.", "The remaining notes are on the crystal's structure and ground state.", "Nd and Tm are calculated as trivalent, with their 4f electrons held in the core, so those moments and levels are left out. Their PAW files are pslibrary's, regenerated with an added f projector that was set by agreement with VASP.", "Tm's empty 4f level may really lie below the conduction band, and narrow the gap."], "values": {"band_gap_eV": 2.57, "gap_type": "indirect", "valence_top_at": "Γ", "conduction_bottom_at": "zone-boundary point k = (0, 1, 0)", "least_direct_gap_eV": 3.02, "least_direct_gap_at": "near k = (0.48, 0.35, −0.49)"}, "structure": {"cell": {"a": 7.303, "b": 12.648, "c": 8.664, "beta": 106.33}, "sites": [["Cs", "2a", 0, 0, 0], ["Cs", "4g", 0, 0.3364, 0], ["Nd", "2d", 0, 0.5, 0.5], ["Tm", "4h", 0, 0.1669, 0.5], ["Se", "4i", 0.2168, 0, 0.6858], ["Se", "8j", 0.235, 0.3274, 0.6872]], "relaxed_in": "r²SCAN+rVV10", "starting_structure": "a calculated one from the Alexandria database"}, "ground_state": {"method": "r²SCAN+rVV10", "program": "our DFT code", "energy_above_hull_meV_per_atom": 6, "band_gap_eV": 2.09, "magnetic_order_without_4f_moments": "none"}, "run_times": {"this_property": ["Our DFT code, HSE06 single point with band energies (12 atoms, 30 k-points, bands at 5 k-points): 4.4 min on 16 vCPUs (Intel Xeon)."]}}